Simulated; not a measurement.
{"formula": "Sc2MnSnC", "space_group": "P4/mmm", "property": "orbital make-up of the electronic states", "method": {"name": "r²SCAN, with Löwdin's projections of the states", "program": "our DFT code", "known_error": "In our tests on 61 crystals, our DFT code and VASP agreed within 0.05 eV on a centre and 1 point on a share nine times in ten, but another choice of orbitals often changes a share by 10 to 60% of itself, and typically moves a centre by 0.1 eV, or by 0.3 for an early metal's d and 0.7 for a metal's p."}, "notes": ["Our DFT code projects the states on free atoms' orbitals, made orthogonal by Löwdin's method, and our own script averages over energy, so counts and shares are approximate.", "A shell's centre is the mean energy of the middle 80% of its filled states, over all its element's atoms, and its marks are the means around their 10% and 90% points. Its count includes its share of the bonds, so a formally empty shell has one too.", "Energies are from the Fermi level, and states are counted down to −12 eV, or −17 for Sc 3d, Sn 5s, Sn 5p and C 2p. A shell may have gaps between its marks, so its centre is a mean and needn't be a level. Weight in a distant band can pull a mark far out, and the centre too.", "Densities of states are of both spins, and are converged to about 5%, except beside narrow peaks and in dips. Those at the Fermi level are averaged over about 0.1 eV, so beside a steep edge they take in its tail.", "The rest of the states lies in shells that aren't named, such as most elements' outer s, or in no orbital, as between the atoms. Most metals' empty p shells aren't projected on, so their neighbours' counts and shares take in part of that weight.", "The d shell of Sc is wide enough to take in part of the neighbours' states, so its weight in the filled states and at the Fermi level can be too high.", "These states are calculated without spin–orbit coupling, which would split Sn 5p.", "The remaining notes are on the crystal's structure and ground state.", "r²SCAN can give a metal moments that are too large, or that the real one lacks, and can choose the wrong order."], "caution": "The crystal's structure or ground state is in some doubt; see the notes after the results.", "values": {"filled_shells": {"Sc 3d": {"electrons_per_atom": 1.9, "centre_eV": -2.58, "lower_mark_eV": null, "upper_mark_eV": -0.7}, "Mn 3d": {"electrons_per_atom": 5.5, "centre_eV": -3.2, "lower_mark_eV": -4.7, "upper_mark_eV": -1.2}, "Sn 5s": {"electrons_per_atom": 1.4, "centre_eV": -8.08, "lower_mark_eV": -8.6, "upper_mark_eV": -5.4}, "Sn 5p": {"electrons_per_atom": 3.4, "centre_eV": -2.75, "lower_mark_eV": -4.7, "upper_mark_eV": -1.0}, "C 2p": {"electrons_per_atom": 3.6, "centre_eV": -3.24, "lower_mark_eV": -5.0, "upper_mark_eV": -1.4}}, "states_at_the_fermi_level_per_eV_per_atom": 0.18, "mean_states_per_eV_per_atom_in_ranges_from_the_fermi_level": {"−1.5 to 0 eV": 0.37, "−0.3 to 0 eV": 0.18, "0 to 0.3 eV": 0.27, "0 to 1.5 eV": 0.71}, "shares_at_the_fermi_level_percent": {"Sc 3d": 62, "Mn 3d": 16, "Sn 5p": 10, "C 2p": 4, "Sn 5s": 1, "the rest": 7}, "states_at_the_fermi_level_per_eV_per_atom_of_its_element": {"Sc 3d": 0.28, "Mn 3d": 0.15, "Sn 5s": 0.007, "Sn 5p": 0.086, "C 2p": 0.033}}, "structure": {"cell": {"a": 4.568, "c": 4.097}, "sites": [["Sc", "2e", 0, 0.5, 0.5], ["Mn", "1a", 0, 0, 0], ["Sn", "1c", 0.5, 0.5, 0], ["C", "1b", 0, 0, 0.5]], "relaxed_in": "r²SCAN", "starting_structure": "a calculated one from the Alexandria database"}, "ground_state": {"method": "r²SCAN", "program": "our DFT code", "energy_above_hull_meV_per_atom": 0, "magnetic_order": "antiferromagnetic"}, "notes_on_the_results": {"notes": ["Part of Sc 3d lies far down, among the s bands, which pull its lower mark down to −7.0 eV, so that isn't given as a value.", "Within 1.5 eV of the Fermi level the density of states, per eV and atom and averaged over about 0.1 eV, is highest (1.11) at +1.05 eV. Within 1.5 eV of the Fermi level it is lowest (0.16) at −0.05 eV.", "The remaining notes are on the crystal's structure and ground state.", "In its magnetic order, a distortion strains the crystal by up to 0.3%, which is averaged out in the structure that is given."]}, "run_times": {"this_property": ["Our DFT code, r²SCAN single point with density of states (10 atoms, 288 k-points, 1,815-point k-mesh for the density of states, spin-polarised): 63 s on 16 vCPUs (Intel Xeon)."]}}